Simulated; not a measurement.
{"formula": "C7H4CdN4O3", "space_group": "P2_1/c", "property": "relaxed structure and formation energy", "method": {"name": "r²SCAN+rVV10", "program": "dft", "known_error": "On molecular and organic crystals with hydrogen in our tests, none with a Hubbard U, it put 14 formation energies 0.1 eV per atom below their measured enthalpies, and made volumes 5% too small, on average. Its competing phases and elements may have used any of our builds. Put on one zero, their energies agreed within 0.13 meV per atom in nine of ten, but about one magnetic run in fifty ended in another state."}, "notes": ["The hull is built from a list of measured and predicted phases of these elements, in the same method. Most of those were relaxed by a learned potential and then loosely by DFT, which in a few left the potential's cell as it was.", "The formation energy leaves out zero-point energy, which matters with so much hydrogen.", "An organic compound can lie far above the hull and still keep, since its bonds change only over high barriers.", "The groups are judged by their atoms' distances, and leave out bonds to metals.", "A label such as C1 counts that element's sites, in the structure's order.", "The formation energy is relative to hcp Cd, graphite, O₂ molecules, N₂ molecules and H₂ molecules.", "Our list of phases has no other structure of this formula, so none was compared.", "The gap in r²SCAN+rVV10 is typically 20 to 30% too narrow, by our tests."], "caution": "Some of these results are doubtful; see the notes after them.", "values": {"formation_energy_eV_per_atom": -0.367, "energy_above_hull_meV_per_atom": 161, "cohesive_energy_eV_per_atom": 5.23, "band_gap_eV": 3.72, "gap_is_direct": true, "least_direct_gap_eV": 3.72, "density_g_per_cm3": 2.57, "volume_Å3_per_atom": 10.37, "magnetic_order": "none", "covalent_groups_of_non_metals_per_formula_unit": {"C7H4N4O3": 1}, "dimensions_of_bonding": 3, "is_polar": false, "nearest_neighbours_Å": {"C–H": 1.08, "C–O": 1.24, "C–N": 1.3, "Cd–N": 2.2}, "neighbours": {"Cd": "2 N at 2.20 and 2.25 Å and 4 O (2 at 2.23 to 2.25 and 2 at 2.59 to 2.78 Å)", "C1 and C4": "1 H at 1.08 to 1.09 Å and 2 N at 1.30 to 1.36 Å (N–C–N 114 to 125°)", "C2": "2 N at 1.35 and 1.36 Å and 1 C at 1.39 Å", "C3": "1 N at 1.37 Å and 2 C at 1.39 and 1.41 Å", "C5": "1 O at 1.24 Å, 1 N at 1.41 Å and 1 C at 1.41 Å", "C6": "2 O at 1.25 and 1.26 Å (124° apart) and 1 C at 1.52 Å", "C7": "2 H at 1.09 Å (108° apart), 1 N at 1.45 Å and 1 C at 1.52 Å (N–C–C 111°)", "O1": "1 C at 1.26 Å and 2 Cd at 2.25 and 2.78 Å", "O2": "1 C at 1.24 Å and 1 Cd at 2.59 Å (C–O–Cd 120°)", "O3": "1 C at 1.25 Å and 1 Cd at 2.23 Å (C–O–Cd 104°)", "N1 and N2": "2 C at 1.34 to 1.37 Å (104 to 105° apart) and 1 Cd at 2.20 to 2.25 Å", "N3": "2 C at 1.30 and 1.35 Å (113° apart)", "N4": "3 C (1 at 1.36, 1 at 1.41 and 1 at 1.45 Å)", "H1, H2, H3 and H4": "1 C at 1.08 to 1.09 Å"}, "shortest_distances_of_other_pairs_Å": {"Cd–C": 2.8}, "lowest_mixture_of_other_formulas": [{"formula": "C3H6N6", "space_group": "P2_1/c", "share_of_atoms": 0.526, "formation_energy_eV_per_atom": -0.23}, {"formula": "CdCO3", "space_group": "R-3c", "share_of_atoms": 0.263, "formation_energy_eV_per_atom": -1.547, "structure_is_from": "the Materials Project"}, {"formula": "C", "share_of_atoms": 0.21}], "energy_above_that_mixture_meV_per_atom": 161}, "structure": {"cell": {"a": 9.51, "b": 10.188, "c": 8.588, "beta": 108.72}, "sites": [["Cd", "4e", 0.219, 0.249, 0.3225], ["C", "4e", -0.0016, 0.0041, 0.7547], ["C", "4e", 0.0866, 0.6491, 0.9325], ["C", "4e", 0.1697, 0.5342, 0.977], ["C", "4e", 0.2243, 0.7435, 0.6535], ["C", "4e", 0.2799, 0.524, 0.1327], ["C", "4e", 0.4255, 0.1531, 0.1801], ["C", "4e", 0.4311, 0.6543, 0.3631], ["O", "4e", 0.303, 0.1467, 0.0655], ["O", "4e", 0.3499, 0.0746, 0.7], ["O", "4e", 0.4365, 0.1632, 0.329], ["N", "4e", 0.0219, 0.1277, 0.7128], ["N", "4e", 0.1146, 0.0571, 0.3553], ["N", "4e", 0.1135, 0.7368, 0.5174], ["N", "4e", 0.3031, 0.6458, 0.2154], ["H", "4e", 0.064, 0.5422, 0.3682], ["H", "4e", 0.2599, 0.6557, 0.7274], ["H", "4e", 0.4276, 0.7465, 0.4265], ["H", "4e", 0.4291, 0.5744, 0.4466]], "relaxed_in": "r²SCAN+rVV10", "before_relaxation": {"source": "a measured one from the Crystallography Open Database", "space_group": "P2_1/c", "cell": {"a": 9.571, "b": 10.701, "c": 8.863, "beta": 111.14}, "sites": [["Cd", "4e", 0.1947, 0.2224, 0.3478], ["C", "4e", 0.0124, 0.0236, 0.7527], ["C", "4e", 0.0918, 0.662, 0.9261], ["C", "4e", 0.1687, 0.5517, 0.9723], ["C", "4e", 0.2394, 0.7374, 0.6417], ["C", "4e", 0.2954, 0.543, 0.1191], ["C", "4e", 0.4029, 0.1737, 0.1948], ["C", "4e", 0.4592, 0.6696, 0.3482], ["O", "4e", 0.2771, 0.1709, 0.0797], ["O", "4e", 0.3723, 0.0499, 0.6749], ["O", "4e", 0.4185, 0.1832, 0.34], ["N", "4e", 0.0247, 0.1414, 0.7152], ["N", "4e", 0.1043, 0.0357, 0.354], ["N", "4e", 0.1234, 0.728, 0.5068], ["N", "4e", 0.3225, 0.6584, 0.2004], ["H", "4e", 0.0803, 0.5154, 0.3469], ["H", "4e", 0.2684, 0.6637, 0.7052], ["H", "4e", 0.4532, 0.7467, 0.4074], ["H", "4e", 0.4652, 0.5974, 0.4202]]}}, "measured": ["Measured at 291 K: a = 9.571 Å, b = 10.701 Å, c = 8.863 Å and β = 111.14° (Yuan et al., Crystal Growth & Design, 2013; COD 4508456). The relaxed volume is 6.9% smaller. In the measured cell, the relaxed fractional coordinates put the farthest atom 0.54 Å from its measured place."], "notes_on_the_results": {"notes": ["DFT reaches this structure both by itself and after a learned potential has taken the relaxation's first steps. No distortion of lower symmetry was looked for, except any that an order of spins or orbitals brings, so the crystal may be unstable against one.", "The crystal's relaxation moved far from the starting structure.", "Its volume ends 7% smaller than in the measured structure from which it began.", "Through its 4 O and 2 N, Cd shares corners with 2 Cd (Cd–O–Cd 117°). That count leaves out C.", "No moments survive from a start with parallel spins.", "The band gap is direct, at the zone-boundary point k = (0.5, 0, 0). The valence bands are as high at Γ, to within 0.01 eV. Here k is in the reciprocal axes of the conventional cell."]}, "run_times": {"relaxation_and_ground_state": ["The learned potential PET-MAD, first guess at the structure, which DFT may not use (76 atoms): 26 s on 4 vCPUs (Intel Xeon).", "r²SCAN+rVV10 single point, 3 runs (76 atoms): from 18 s (16 k-points, spin-polarised) to 22 s (48 k-points) on 16 vCPUs (AMD EPYC), summing to 59 s.", "r²SCAN+rVV10 relaxation, 3 runs (76 atoms): from 15 s (16 k-points, 2 steps) to 55 s (16 k-points, 15 steps) on 16 vCPUs (AMD EPYC), summing to 1.8 min.", "r²SCAN+rVV10 single point with band energies, 2 runs (76 atoms, 16 k-points): 32 s (bands at 36 k-points) and 39 s (bands at 63 k-points) on 16 vCPUs (AMD EPYC).", "Together these used 65 vCPU-minutes."]}}